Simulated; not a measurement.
{"formula": "Ba4Pd3Si", "space_group": "Pmm2", "property": "plasma frequency and Fermi velocity", "method": {"name": "r²SCAN", "program": "The DFT code and BoltzTraP2 26.3.1", "known_error": "In our tests on 28 metals, its plasma frequencies missed the measured ones by 13% in the median and were mostly too high, most of all in the magnets Fe and FeSn, at 1.7 and 2.6 times the measured."}, "notes": ["BoltzTraP2 interpolated the bands from 384 irreducible k-points. The sums over the Fermi surface are at 300 K, without spin–orbit coupling. The plasma frequency is Drude's, unscreened. All electrons are taken to have one mean free path λ, which isn't calculated. Correlations that make electrons heavier are left out."], "structure": {"cell": {"a": 4.655, "b": 4.704, "c": 11.577}, "sites": [["Ba", "1a", 0, 0, 0], ["Ba", "1b", 0, 0.5, 0.4941], ["Ba", "1c", 0.5, 0, 0.7103], ["Ba", "1d", 0.5, 0.5, 0.2177], ["Pd", "1a", 0, 0, 0.2907], ["Pd", "1b", 0, 0.5, 0.8218], ["Pd", "1c", 0.5, 0, 0.4237], ["Si", "1d", 0.5, 0.5, 0.8981]], "relaxed_in": "r²SCAN", "starting_structure": "a calculated one from the Alexandria database"}, "values": {"plasma_frequency_eV": 2.09, "rms_fermi_velocity_1e5_m_per_s": 3.28, "resistivity_times_mean_free_path_1e-16_ohm_m2": 43.0, "lowest_plasma_frequency_eV": 1.14, "highest_plasma_frequency_eV": 2.81, "resistivity_times_mean_free_path_along_best_axis_1e-16_ohm_m2": 24.4, "resistivity_times_mean_free_path_along_worst_axis_1e-16_ohm_m2": 115}, "ground_state": {"method": "r²SCAN", "program": "dft", "energy_above_hull_meV_per_atom": 71, "magnetic_order": "none"}, "notes_on_the_results": {"notes": ["The plasma frequency is 2.81 eV along a, 1.97 along b and 1.14 along c, with a root mean square of 2.09. On their own k-mesh, these sums have 0.49 states per eV and atom at the Fermi level.", "The resistivity times λ is 24.4 × 10⁻¹⁶ Ω m² along a, 50.2 along b and 115 along c, with a harmonic mean of 43.0."]}, "run_times": {"this_property": ["r²SCAN single point with band energies (8 atoms, 196 k-points, bands at 64 k-points): 28 s on 4 vCPUs (AMD EPYC).", "r²SCAN single point with band energies, 4 runs (8 atoms, 196 k-points): from 9 s (bands at 156 k-points) to 40 s (bands at 320 k-points) on 16 vCPUs, summing to 89 s.", "BoltzTraP2, band interpolation and Boltzmann transport, 3 runs (8 atoms, 5 bands): from 3 s (64 irreducible k-points) to 5 s (384 irreducible k-points) on 4 vCPUs (AMD EPYC), summing to 11 s.", "Together these used 26 vCPU-minutes."]}}